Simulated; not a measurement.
{"formula": "MgAg6Zn", "space_group": "P4/mmm", "property": "relaxed structure and formation energy", "method": {"name": "r²SCAN", "program": "dft", "known_error": "On alloys and other crystals with few anions or none in our tests, it missed measured formation enthalpies by 0.05 eV per atom and volumes by 1.5% on average. Its competing phases and elements may have used any of our builds. Put on one zero, their energies agreed within 0.13 meV per atom in nine of ten, but about one magnetic run in fifty ended in another state."}, "notes": ["A learned potential took the relaxation's first steps, and DFT finished it. No distortion of lower symmetry was looked for, except any that an order of spins or orbitals brings, so the crystal may be unstable against one.", "The hull is built from a list of measured and predicted phases of these elements, in the same method. Most of those were relaxed by a learned potential and then loosely by DFT, which in a few left the potential's cell as it was.", "In our tests the cohesive energies of 22 transition metals missed by 0.4 eV per atom on average, and a compound carries its elements' errors in proportion.", "The states at the Fermi level are averaged over about 0.1 eV.", "A label such as Ag1 counts that element's sites, in the structure's order.", "The formation energy is relative to hcp Mg, fcc Ag and hcp Zn.", "Our list of phases has no other structure of this formula, so none was compared."], "values": {"formation_energy_eV_per_atom": -0.066, "energy_above_hull_meV_per_atom": 12, "cohesive_energy_eV_per_atom": 2.62, "band_gap_eV": 0.0, "states_at_fermi_level_per_eV_per_atom": 0.28, "unenhanced_sommerfeld_coefficient_mJ_per_K2_per_mol_of_atoms": 0.66, "density_g_per_cm3": 9.02, "volume_Å3_per_atom": 16.96, "magnetic_order": "none", "dimensions_of_bonding": 3, "is_polar": false, "nearest_neighbours_Å": {"Ag–Ag": 2.85, "Ag–Zn": 2.86, "Mg–Ag": 2.89}, "neighbours": {"Mg": "12 Ag (4 at 2.89 and 8 at 2.90 Å) [cuboctahedron]", "Ag1": "8 Ag at 2.88 Å, 2 Mg at 2.89 Å and 2 Zn at 2.89 Å [cuboctahedron]", "Ag2": "8 Ag (2 at 2.85, 4 at 2.88 and 2 at 2.93 Å), 2 Zn at 2.86 Å and 2 Mg at 2.90 Å [cuboctahedron]", "Zn": "12 Ag (8 at 2.86 and 4 at 2.89 Å) [cuboctahedron]"}, "lowest_mixture_of_other_formulas": [{"formula": "Mg3Ag13", "space_group": "P4mm", "share_of_atoms": 0.667, "formation_energy_eV_per_atom": -0.098, "structure_is_by_analogy": true}, {"formula": "Ag2Zn", "space_group": "P-62m", "share_of_atoms": 0.266, "formation_energy_eV_per_atom": -0.038, "structure_is_from": "Alexandria"}, {"formula": "Ag6Zn7", "space_group": "R-3m", "share_of_atoms": 0.068, "formation_energy_eV_per_atom": -0.052, "structure_is_from": "Alexandria"}], "energy_above_that_mixture_meV_per_atom": 12}, "structure": {"cell": {"a": 5.778, "c": 4.064}, "sites": [["Mg", "1a", 0, 0, 0], ["Ag", "2f", 0, 0.5, 0], ["Ag", "4k", 0.2535, 0.2535, 0.5], ["Zn", "1c", 0.5, 0.5, 0]], "relaxed_in": "r²SCAN", "before_relaxation": {"source": "a calculated one from the Alexandria database", "space_group": "P4/mmm", "cell": {"a": 5.876, "c": 4.058}, "sites": [["Mg", "1a", 0, 0, 0], ["Ag", "2f", 0, 0.5, 0], ["Ag", "4k", 0.2526, 0.2526, 0.5], ["Zn", "1c", 0.5, 0.5, 0]]}}, "notes_on_the_results": {"notes": ["The relaxed crystal is itself among the listed phases, one from Alexandria.", "No lower state came from starting with parallel spins."]}, "run_times": {"relaxation_and_ground_state": ["The learned potential PET-MAD, first guess at the structure, which DFT may not use (8 atoms): 15 s on 4 vCPUs (AMD EPYC).", "r²SCAN single point, 5 runs (8 atoms): from 4 s (216 k-points, light settings) to 10 s (72 k-points, spin-polarised) on 4 vCPUs (AMD EPYC), summing to 32 s.", "r²SCAN relaxation (8 atoms, 300 k-points, 6 steps): 18 s on 4 vCPUs (AMD EPYC).", "r²SCAN single point with band energies (8 atoms, 320 k-points, bands at 163 k-points): 9 s on 4 vCPUs (AMD EPYC).", "Together these used 4.9 vCPU-minutes."]}}